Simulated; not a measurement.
{"formula": "Cr8O21", "space_group": "P-1", "property": "refractive index and optical absorption", "method": {"name": "r²SCAN+U by independent particles, moved to HSE06's gap, without excitons, local fields, phonons or spin–orbit coupling", "program": "dft", "known_error": "We have no test on magnets, and in our tests on 54 other crystals with direct gaps over 1.2 eV, it missed the refractive index measured below the gap by 3% on average."}, "notes": ["In a magnet one shift for all transitions is crude, and those within an ion's own shell, which colour many such crystals, are missing.", "The onsets share the error of HSE06's gap. In our tests on 44 magnetic insulators of 3d metals, HSE06 missed the measured gap, mostly an edge of absorption, by 0.7 eV on average, and was usually too wide.", "The remaining notes are on the crystal's structure and ground state.", "In our tests on oxides, the gap in r²SCAN with a U missed measured ones by 0.5 eV on average, and was about as often too wide as too narrow.", "r²SCAN+U can choose the wrong magnetic order, or give one to a crystal that really has none."], "structure": {"cell": {"a": 5.343, "b": 6.605, "c": 12.252, "alpha": 74.7, "beta": 89.04, "gamma": 77.05}, "sites": [["Cr", "2i", 0.1344, 0.3856, 0.2449], ["Cr", "2i", 0.2059, 0.166, 0.6012], ["Cr", "2i", 0.2362, 0.763, 0.0246], ["Cr", "2i", 0.3658, 0.6379, 0.5758], ["O", "1a", 0, 0, 0], ["O", "2i", 0.062, 0.7263, 0.4763], ["O", "2i", 0.1528, 0.5826, 0.703], ["O", "2i", 0.1156, 0.5503, 0.1061], ["O", "2i", 0.1485, 0.1429, 0.7288], ["O", "2i", 0.2373, 0.1447, 0.2455], ["O", "2i", 0.3353, 0.931, 0.5791], ["O", "2i", 0.3173, 0.7122, 0.9094], ["O", "2i", 0.3293, 0.4529, 0.3238], ["O", "2i", 0.4145, 0.3395, 0.5582], ["O", "2i", 0.4774, 0.7851, 0.087]], "relaxed_in": "r²SCAN+U (U = 1 eV on Cr)", "starting_structure": "a calculated one from the Materials Project"}, "values": {"refractive_index_at_long_wavelengths": 2.23, "electronic_permittivity": 4.99, "refractive_index_at_589_nm": 2.4, "refractive_index_at_589_nm_by_polarisation": {"at 34° from b": 2.35, "at 24° from c": 2.41, "at 15° from a": 2.44}, "birefringence_at_long_wavelengths": 0.084, "birefringence_at_589_nm": 0.096, "abbe_number": null, "onset_of_direct_absorption_at_1_per_μm_eV": 2.69, "onset_above_band_gap_eV": 0.09, "onset_of_direct_absorption_at_10_per_μm_eV": 3.28, "direct_absorption_at_589_nm_per_μm": 0, "efficiency_of_an_ideal_solar_cell_0.5_μm_thick_by_direct_absorption_percent": 7.9}, "ground_state": {"method": "r²SCAN+U", "program": "dft", "energy_above_hull_meV_per_atom": 38, "magnetic_order": "antiferromagnetic"}, "notes_on_the_results": {"notes": ["Every transition is moved up by 1.12 eV, which makes the least direct gap 2.69 eV, as in HSE06. The band gap in HSE06 is 2.60 eV, and without phonons nothing is absorbed between the two.", "The transition across r²SCAN+U's least direct gap is forbidden or nearly so: its Kane energy 2|p|²/m is under 0.01 eV. The first transition at that point whose mean Kane energy is 1 eV or more lies 1.82 eV higher.", "Some polarisation reaches 1 per μm at 2.69 eV, and at 3.05 eV all of them do, a spread of 0.36 eV. The first polarisation lies at 49° from c and the last at 35° from b, 84° apart. In between, the strongest absorption falls back to 0.71 per μm, at 2.84 eV.", "Up to 10 eV, the mean ε₂, smoothed, has peaks of 4.0 at 3.6 eV, 6.1 at 4.9 eV and 4.5 at 8.3 eV.", "The mean index rises by 0.1858 from 656 to 486 nm, for an Abbe number of 7.5, which doesn't count, since the crystal absorbs at or near those wavelengths.", "Sunlight (AM1.5G) offers 5.0 mA/cm² above the band gap of 2.60 eV, of which a film 500 nm thick on a mirror, with no reflection at its front, absorbs 3.7 by direct transitions. With only the radiative loss of a perfect absorber with that gap, a film's efficiency would be 7.9%."]}, "run_times": {"this_property": ["HSE06 single point with band energies (58 atoms, 6 k-points, bands at 4 k-points, spin-polarised): 93 s on 32 vCPUs (AMD EPYC).", "r²SCAN+U single point with independent-particle optics (58 atoms, 72 k-points, 253 empty bands, spin-polarised): 57 min on 32 vCPUs (AMD EPYC).", "r²SCAN+U single point with independent-particle optics (58 atoms, 72 k-points, 1 k-point for the optics, 162 empty bands, spin-polarised): 6.0 min on 16 vCPUs (AMD EPYC).", "Together these used 33 vCPU-hours."]}}